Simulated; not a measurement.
{"formula": "BaPt4Au8", "space_group": "I4/mmm", "property": "electric field gradients and quadrupole couplings", "method": {"name": "r²SCAN", "program": "dft", "known_error": "These runs use's own PAW data, which differ from the ground state's."}, "notes": ["The gradients are for atoms at rest. Vzz is the tensor's principal value of largest size. A coupling is the size of eQVzz/h, for the isotope's tabulated quadrupole moment Q (Stone, IAEA, INDC(NDS)-0833, 2021). A site's number counts its element's sites in the structure's order.", "Spin–orbit coupling is left out, which can move the gradients at and beside Pt and Au. In our tests it moved some heavy elements' by next to nothing, and Bi's in Bi₂Se₃ by over half.", "We haven't compared a gradient at Pt with measurement, so the known error doesn't cover it."], "caution": "Some of these results are doubtful; see the notes after them.", "values": {"sites": {"Ba": {"Vzz_1e21_V_per_m2": 2.83, "asymmetry": 0.0, "isotope": "137Ba", "quadrupole_coupling_size_MHz": 16.1, "highest_NQR_line_MHz": 8.06}, "Pt": {"Vzz_1e21_V_per_m2": -15.9, "asymmetry": 0.68}, "Au1": {"Vzz_1e21_V_per_m2": -15.7, "asymmetry": 1.0, "isotope": "197Au", "quadrupole_coupling_size_MHz": 208, "highest_NQR_line_MHz": 120}, "Au2": {"Vzz_1e21_V_per_m2": -24.5, "asymmetry": 0.28, "Vzz_axis": "at right angles to c", "isotope": "197Au", "quadrupole_coupling_size_MHz": 324, "highest_NQR_line_MHz": 164}}}, "structure": {"cell": {"a": 9.381, "c": 5.565}, "sites": [["Ba", "2a", 0, 0, 0], ["Pt", "8f", 0.25, 0.25, 0.25], ["Au", "8i", 0.3435, 0, 0], ["Au", "8j", 0.2735, 0.5, 0]], "relaxed_in": "r²SCAN", "starting_structure": "a calculated one from the Alexandria database"}, "ground_state": {"method": "r²SCAN", "program": "dft", "energy_above_hull_meV_per_atom": 21, "magnetic_order": "none"}, "notes_on_the_results": {"notes": ["By Löwdin's projections in the DFT code, Au1's d orbitals hold 9.76 electrons, and dxy + dx²−y² − (dxz + dyz)/2 − dz² is +0.05, with z along the axis of Vzz; Au2's d orbitals hold 9.70 electrons, and dxy + dx²−y² − (dxz + dyz)/2 − dz² is +0.07, with z along the axis of Vzz. These counts move charge from anions to cations, so they compare only between sites with like neighbours, and to about 0.03 electron. A positive imbalance makes Vzz more positive, but uneven p orbitals, which aren't counted, often outweigh it.", "The gradient at Pt is what is left of large parts that cancel.", "The gradient at Au1 and Au2 is less sure than the known error says. Those of linear gold(I) were 11 to 38% too small, and those of square-planar gold(III) up to 1.9 mm/s off, most of all where the measured one is near zero.", "At Ba and Pt, a coarser mesh of k-points may change the gradient by up to a quarter, or by 0.04 × 10²¹ V/m² where it is small.", "Where the asymmetry is near 1, Vzz's sign and axis say little."]}, "run_times": {"this_property": ["r²SCAN single point with electric field gradients (13 atoms, 768 k-points): 94 s on 4 vCPUs (Intel Xeon).", "r²SCAN single point with electric field gradients on a coarser k-mesh as a check (13 atoms, 360 k-points): 34 s on 4 vCPUs (Intel Xeon).", "r²SCAN single point (13 atoms, 360 k-points): 75 s on 4 vCPUs (Intel Xeon).", "Together these used 14 vCPU-minutes."]}}